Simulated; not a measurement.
{"series": "Al0.75Sc0.25N with n Zn on cation sites and n Hf on cation sites, in a cell of 48 formula units, stress-free", "what_changes": "the number n", "about": "These values are gathered from the members' own records, and the series may have further members that aren't given here. A pair of members is compared in the methods that have both. The methods disagree on it if two put it in opposite orders, each by more than any stated margin, and it's otherwise too close to tell if one is within that margin. Signs are counted likewise. A percentage is null where the mean size is within the margin. Agreement between methods doesn't show that they're right.", "quantities": [{"quantity": "the rock salt phase's energy over the wurtzite phase's, in meV per formula unit", "methods_and_checks": ["DFT, from structures that the learned potential PET-MAD proposed. Each semilocal functional has its own relaxations, and any other method is a single point on those of r²SCAN+rVV10. Rock salt's cations are always quasi-random. The nearest checks against measurements follow, for r²SCAN+rVV10. The dopant's share past which rock salt is lower than wurtzite, against where it first appears in films: 33% off on 4 values (mark 25%). This missed our marks. It's 49% against 35 to 40% in AlScN, 37% against 58% in ZnMgO, and 19% against 30% in AlCrN."], "members": [{"member": "n = 0 (Al36Sc12N48)", "r²SCAN+rVV10": 157.7, "r²SCAN": 202.4, "PBEsol": 74.5, "LDA": 53.4, "HSE06": 160.3}, {"member": "n = 1 (Al34Sc12HfZnN48)", "r²SCAN+rVV10": 161.0, "r²SCAN": 206.4, "PBEsol": 80.0, "LDA": 59.9, "HSE06": 165.7}, {"member": "n = 2 (Al32Sc12Hf2Zn2N48)", "r²SCAN+rVV10": 147.3, "r²SCAN": 193.3, "PBEsol": 71.9, "LDA": 52.4, "HSE06": 153.9}, {"member": "n = 4 (Al28Sc12Hf4Zn4N48)", "r²SCAN+rVV10": 100.8, "r²SCAN": 148.4, "PBEsol": 34.2, "LDA": 13.6, "HSE06": 114.1}], "agreement": {"margin": 2.0, "all methods": {"on_each_member's_sign": {"agree": 4, "disagree": 0}, "on_each_pair's_order": {"agree": 5, "disagree": 0, "too_close_to_tell": 1}}, "r²SCAN against r²SCAN+rVV10": {"on_each_member's_sign": {"agree": 4, "disagree": 0}, "on_each_pair's_order": {"agree": 6, "disagree": 0}, "mean_difference": 45.9, "mean_absolute_difference_as_percent_of_the_mean_size": 32.4, "mean_absolute_difference_in_changes_between_members_as_percent_of_their_mean_size": 4.9}, "PBEsol against r²SCAN+rVV10": {"on_each_member's_sign": {"agree": 4, "disagree": 0}, "on_each_pair's_order": {"agree": 6, "disagree": 0}, "mean_difference": -76.5, "mean_absolute_difference_as_percent_of_the_mean_size": 54.0, "mean_absolute_difference_in_changes_between_members_as_percent_of_their_mean_size": 29.0}, "LDA against r²SCAN+rVV10": {"on_each_member's_sign": {"agree": 4, "disagree": 0}, "on_each_pair's_order": {"agree": 5, "disagree": 0, "too_close_to_tell": 1}, "mean_difference": -96.9, "mean_absolute_difference_as_percent_of_the_mean_size": 68.4, "mean_absolute_difference_in_changes_between_members_as_percent_of_their_mean_size": 30.1}, "HSE06 against r²SCAN+rVV10": {"on_each_member's_sign": {"agree": 4, "disagree": 0}, "on_each_pair's_order": {"agree": 6, "disagree": 0}, "mean_difference": 6.8, "mean_absolute_difference_as_percent_of_the_mean_size": 4.8, "mean_absolute_difference_in_changes_between_members_as_percent_of_their_mean_size": 17.8}}}, {"quantity": "the wurtzite phase's gap, in eV", "methods_and_checks": ["DFT, from structures that the learned potential PET-MAD proposed. Each semilocal functional has its own relaxations, and any other method is a single point on those of r²SCAN+rVV10. The gap counts a defect's level. The nearest checks against measurements follow. The HSE06 gap, against AlScN, AlBN, AlYN and ZnMgO films: 12% off on 13 values (mark 10%); the changes are 39% off; 7 of 8 go the right way. This missed our marks."], "members": [{"member": "n = 0 (Al36Sc12N48)", "r²SCAN+rVV10": 3.93, "r²SCAN": 3.97, "PBEsol": 3.43, "LDA": 3.4, "HSE06": 4.81}, {"member": "n = 1 (Al34Sc12HfZnN48)", "r²SCAN+rVV10": 3.65, "r²SCAN": 3.67, "PBEsol": 3.2, "LDA": 3.16, "HSE06": 4.57}, {"member": "n = 2 (Al32Sc12Hf2Zn2N48)", "r²SCAN+rVV10": 3.25, "r²SCAN": 3.27, "PBEsol": 2.85, "LDA": 2.82, "HSE06": 4.11}, {"member": "n = 4 (Al28Sc12Hf4Zn4N48)", "r²SCAN+rVV10": 2.5, "r²SCAN": 2.53, "PBEsol": 2.16, "LDA": 2.12, "HSE06": 3.35}], "agreement": {"margin": 0.03, "all methods": {"on_each_member's_sign": {"agree": 4, "disagree": 0}, "on_each_pair's_order": {"agree": 6, "disagree": 0}}, "r²SCAN against r²SCAN+rVV10": {"on_each_member's_sign": {"agree": 4, "disagree": 0}, "on_each_pair's_order": {"agree": 6, "disagree": 0}, "mean_difference": 0.0275, "mean_absolute_difference_as_percent_of_the_mean_size": 0.8, "mean_absolute_difference_in_changes_between_members_as_percent_of_their_mean_size": 1.5}, "PBEsol against r²SCAN+rVV10": {"on_each_member's_sign": {"agree": 4, "disagree": 0}, "on_each_pair's_order": {"agree": 6, "disagree": 0}, "mean_difference": -0.422, "mean_absolute_difference_as_percent_of_the_mean_size": 12.7, "mean_absolute_difference_in_changes_between_members_as_percent_of_their_mean_size": 11.3}, "LDA against r²SCAN+rVV10": {"on_each_member's_sign": {"agree": 4, "disagree": 0}, "on_each_pair's_order": {"agree": 6, "disagree": 0}, "mean_difference": -0.458, "mean_absolute_difference_as_percent_of_the_mean_size": 13.7, "mean_absolute_difference_in_changes_between_members_as_percent_of_their_mean_size": 10.9}, "HSE06 against r²SCAN+rVV10": {"on_each_member's_sign": {"agree": 4, "disagree": 0}, "on_each_pair's_order": {"agree": 6, "disagree": 0}, "mean_difference": 0.878, "mean_absolute_difference_as_percent_of_the_mean_size": 26.3, "mean_absolute_difference_in_changes_between_members_as_percent_of_their_mean_size": 4.9}}}, {"quantity": "the barrier to uniform reversal by the layered hexagonal structure, in meV per formula unit", "methods_and_checks": ["DFT, from structures that the learned potential PET-MAD proposed. Each semilocal functional has its own relaxations, and any other method is a single point on those of r²SCAN+rVV10. A barrier is its top over the starting state, so it leaves out the larger climb from any lower structure on the way. Barriers have no measured values. The nearest checks against measurements follow, for r²SCAN+rVV10. The steepest slope of a uniform reversal's energy against its polarisation, in stress-free cells, against alloy films' coercive fields: 4.0 times as large on 9 values (mark 50%). This missed our marks. In clamped AlScN it's 6 times. Films switch by nuclei and moving walls. That slope's relative changes, against those of coercive fields: the changes are 39% off; 12 of 14 go the right way. This met our marks."], "members": [{"member": "n = 0 (Al36Sc12N48)", "r²SCAN+rVV10": 117.4, "r²SCAN": 126.8, "PBEsol": 85.4, "LDA": 79.8, "HSE06": 115.3}, {"member": "n = 1 (Al34Sc12HfZnN48)", "r²SCAN+rVV10": 113.7, "r²SCAN": 123.4, "PBEsol": 80.8, "LDA": 75.1, "HSE06": 111.5}, {"member": "n = 2 (Al32Sc12Hf2Zn2N48)", "r²SCAN+rVV10": 98.9, "r²SCAN": 108.3, "PBEsol": 69.0, "LDA": 63.7, "HSE06": 96.8}, {"member": "n = 4 (Al28Sc12Hf4Zn4N48)", "r²SCAN+rVV10": 77.8, "r²SCAN": 87.7, "PBEsol": 49.5, "LDA": 43.7, "HSE06": 75.9}], "agreement": {"margin": 2.0, "all methods": {"on_each_member's_sign": {"agree": 4, "disagree": 0}, "on_each_pair's_order": {"agree": 6, "disagree": 0}}, "r²SCAN against r²SCAN+rVV10": {"on_each_member's_sign": {"agree": 4, "disagree": 0}, "on_each_pair's_order": {"agree": 6, "disagree": 0}, "mean_difference": 9.6, "mean_absolute_difference_as_percent_of_the_mean_size": 9.4, "mean_absolute_difference_in_changes_between_members_as_percent_of_their_mean_size": 1.3}, "PBEsol against r²SCAN+rVV10": {"on_each_member's_sign": {"agree": 4, "disagree": 0}, "on_each_pair's_order": {"agree": 6, "disagree": 0}, "mean_difference": -30.8, "mean_absolute_difference_as_percent_of_the_mean_size": 30.2, "mean_absolute_difference_in_changes_between_members_as_percent_of_their_mean_size": 11.9}, "LDA against r²SCAN+rVV10": {"on_each_member's_sign": {"agree": 4, "disagree": 0}, "on_each_pair's_order": {"agree": 6, "disagree": 0}, "mean_difference": -36.4, "mean_absolute_difference_as_percent_of_the_mean_size": 35.7, "mean_absolute_difference_in_changes_between_members_as_percent_of_their_mean_size": 11.9}, "HSE06 against r²SCAN+rVV10": {"on_each_member's_sign": {"agree": 4, "disagree": 0}, "on_each_pair's_order": {"agree": 6, "disagree": 0}, "mean_difference": -2.08, "mean_absolute_difference_as_percent_of_the_mean_size": 2.0, "mean_absolute_difference_in_changes_between_members_as_percent_of_their_mean_size": 0.7}}}, {"quantity": "the barrier on the lowest free path found, in meV per formula unit", "methods_and_checks": ["DFT, from structures that the learned potential PET-MAD proposed. Each semilocal functional has its own relaxations, and any other method is a single point on those of r²SCAN+rVV10. A barrier is its top over the starting state, so it leaves out the larger climb from any lower structure on the way. On a free path the rows of atoms needn't reverse in step, so its barrier depends on the cell's size. The main method is r²SCAN+rVV10. The other methods have only the saddle that is highest in the main one. Barriers have no measured values. The nearest checks against measurements follow, for r²SCAN+rVV10. The steepest slope of a uniform reversal's energy against its polarisation, in stress-free cells, against alloy films' coercive fields: 4.0 times as large on 9 values (mark 50%). This missed our marks. In clamped AlScN it's 6 times. Films switch by nuclei and moving walls. That slope's relative changes, against those of coercive fields: the changes are 39% off; 12 of 14 go the right way. This met our marks."], "members": [{"member": "n = 0 (Al36Sc12N48)", "r²SCAN+rVV10": 75.2, "r²SCAN": 73.2, "PBEsol": 71.4, "LDA": 73.4, "HSE06": 72.3}, {"member": "n = 1 (Al34Sc12HfZnN48)", "r²SCAN+rVV10": 70.3, "r²SCAN": 68.1, "PBEsol": 66.4, "LDA": 68.2, "HSE06": 66.7}, {"member": "n = 2 (Al32Sc12Hf2Zn2N48)", "r²SCAN+rVV10": 69.2, "r²SCAN": 66.4, "PBEsol": 64.7, "LDA": 66.4, "HSE06": 64.9}, {"member": "n = 4 (Al28Sc12Hf4Zn4N48)", "note": "Its own record lists a doubt. In PBEsol and LDA no saddle was found near the free path's top, so it has no value there.", "r²SCAN+rVV10": 62.3, "r²SCAN": 60.4, "HSE06": 58.5}], "agreement": {"margin": 2.0, "all methods": {"on_each_member's_sign": {"agree": 4, "disagree": 0}, "on_each_pair's_order": {"agree": 5, "disagree": 0, "too_close_to_tell": 1}}, "r²SCAN against r²SCAN+rVV10": {"on_each_member's_sign": {"agree": 4, "disagree": 0}, "on_each_pair's_order": {"agree": 5, "disagree": 0, "too_close_to_tell": 1}, "mean_difference": -2.22, "mean_absolute_difference_as_percent_of_the_mean_size": 3.2, "mean_absolute_difference_in_changes_between_members_as_percent_of_their_mean_size": 7.3}, "HSE06 against r²SCAN+rVV10": {"on_each_member's_sign": {"agree": 4, "disagree": 0}, "on_each_pair's_order": {"agree": 5, "disagree": 0, "too_close_to_tell": 1}, "mean_difference": -3.65, "mean_absolute_difference_as_percent_of_the_mean_size": 5.3, "mean_absolute_difference_in_changes_between_members_as_percent_of_their_mean_size": 11.1}, "PBEsol against r²SCAN+rVV10": {"on_each_member's_sign": {"agree": 3, "disagree": 0}, "on_each_pair's_order": {"agree": 2, "disagree": 0, "too_close_to_tell": 1}, "mean_difference": -4.07, "mean_absolute_difference_as_percent_of_the_mean_size": 5.7, "mean_absolute_difference_in_changes_between_members_as_percent_of_their_mean_size": 11.7}, "LDA against r²SCAN+rVV10": {"on_each_member's_sign": {"agree": 3, "disagree": 0}, "on_each_pair's_order": {"agree": 2, "disagree": 0, "too_close_to_tell": 1}, "mean_difference": -2.23, "mean_absolute_difference_as_percent_of_the_mean_size": 3.1, "mean_absolute_difference_in_changes_between_members_as_percent_of_their_mean_size": 16.7}}}, {"quantity": "the polarisation that reverses by the layered hexagonal structure, in μC/cm²", "methods_and_checks": ["DFT, from structures that the learned potential PET-MAD proposed. Each semilocal functional has its own relaxations, and any other method is a single point on those of r²SCAN+rVV10. The nearest checks against measurements follow, for r²SCAN+rVV10. The polarisation, against the remanent one of AlScN, AlBN, AlYN, AlGdN, GaScN and ZnMgO films: 7% off on 15 values (mark 10%); the changes are 37% off; 6 of 6 go the right way. This met our marks."], "members": [{"member": "n = 0 (Al36Sc12N48)", "r²SCAN+rVV10": 116.9, "r²SCAN": 117.3, "PBEsol": 115.6, "LDA": 116.6}, {"member": "n = 1 (Al34Sc12HfZnN48)", "r²SCAN+rVV10": 115.6, "r²SCAN": 116.0, "PBEsol": 114.3, "LDA": 115.2}, {"member": "n = 2 (Al32Sc12Hf2Zn2N48)", "r²SCAN+rVV10": 113.1, "r²SCAN": 113.6, "PBEsol": 111.5, "LDA": 112.2}, {"member": "n = 4 (Al28Sc12Hf4Zn4N48)", "r²SCAN+rVV10": 108.5, "r²SCAN": 109.3, "PBEsol": 106.5, "LDA": 106.6}], "agreement": {"margin": 0.3, "all methods": {"on_each_member's_sign": {"agree": 4, "disagree": 0}, "on_each_pair's_order": {"agree": 6, "disagree": 0}}, "r²SCAN against r²SCAN+rVV10": {"on_each_member's_sign": {"agree": 4, "disagree": 0}, "on_each_pair's_order": {"agree": 6, "disagree": 0}, "mean_difference": 0.525, "mean_absolute_difference_as_percent_of_the_mean_size": 0.5, "mean_absolute_difference_in_changes_between_members_as_percent_of_their_mean_size": 4.7}, "PBEsol against r²SCAN+rVV10": {"on_each_member's_sign": {"agree": 4, "disagree": 0}, "on_each_pair's_order": {"agree": 6, "disagree": 0}, "mean_difference": -1.55, "mean_absolute_difference_as_percent_of_the_mean_size": 1.4, "mean_absolute_difference_in_changes_between_members_as_percent_of_their_mean_size": 8.7}, "LDA against r²SCAN+rVV10": {"on_each_member's_sign": {"agree": 4, "disagree": 0}, "on_each_pair's_order": {"agree": 6, "disagree": 0}, "mean_difference": -0.875, "mean_absolute_difference_as_percent_of_the_mean_size": 0.8, "mean_absolute_difference_in_changes_between_members_as_percent_of_their_mean_size": 19.1}}}]}